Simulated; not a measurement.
{"formula": "KV2(P2O7)2", "space_group": "P-1", "property": "magnetic ground state among collinear orders", "method": {"name": "r²SCAN+U (U = 1 eV on V)", "program": "dft", "known_error": "On oxides and halides with a U in our tests, it told rightly whether a magnet has a net moment or is an antiferromagnet in 158 of 184, missed measured ordered moments by 0.3 μB on average, and gave an order to 10 of 11 that really have none. Its competing phases and elements may have used any of our builds. Put on one zero, their energies agreed within 0.13 meV per atom in nine of ten, but about one magnetic run in fifty ended in another state."}, "notes": ["The moments are spins alone, and a site's is that within a sphere whose radius is about 0.4 of its atom's shortest bond.", "A label such as O7 counts that element's sites, in the structure's order.", "The polarisation is averaged over about 0.1 eV."], "caution": "Some of these results are doubtful; see the notes after them.", "structure": {"cell": {"a": 6.208, "b": 6.287, "c": 7.846, "alpha": 96.35, "beta": 102.55, "gamma": 105.58}, "sites": [["K", "1a", 0, 0, 0], ["V", "2i", 0.3793, 0.689, 0.2296], ["P", "2i", 0.181, 0.4606, 0.8067], ["P", "2i", 0.4885, 0.2442, 0.3293], ["O", "2i", 0.07, 0.6723, 0.2668], ["O", "2i", 0.2263, 0.6251, 0.9779], ["O", "2i", 0.2524, 0.6113, 0.6644], ["O", "2i", 0.3246, 0.3642, 0.239], ["O", "2i", 0.3276, 0.3005, 0.8265], ["O", "2i", 0.4349, 0.0141, 0.2218], ["O", "2i", 0.4874, 0.2406, 0.5221]], "relaxed_in": "r²SCAN+U (U = 1 eV on V)", "starting_structure": "a guess, made by putting other elements into another crystal's structure, and relaxing or resizing it with learned potentials"}, "values": {"magnetic_order": "ferromagnetic", "kind_of_order_is_decided_in_this_method": false, "net_moment_μB_per_formula_unit": 3.0, "magnetisation_T": 0.12, "site_moments_μB": {"V": 1.21, "O7": -0.04}, "spin_polarisation_at_fermi_level_percent": 100, "whole_band_gap_of_the_insulating_spin_eV": 3.94, "list_of_orders": [{"order": "parallel spins", "energy_meV_per_magnetic_atom": 0}, {"order": "spins opposed in none of the V–V pairs at 4.82 Å, all at 5.05 Å, none at 5.10 Å and none at 5.22 Å", "energy_meV_per_magnetic_atom": 1.5}, {"order": "spins opposed in all of the V–V pairs at 4.82 Å, all at 5.05 Å, none at 5.10 Å and none at 5.22 Å", "energy_meV_per_magnetic_atom": 3.4}, {"order": "spins opposed in all of the V–V pairs at 4.82 Å, none at 5.05 Å, none at 5.10 Å and none at 5.22 Å", "energy_meV_per_magnetic_atom": 3.6}]}, "ground_state": {"method": "r²SCAN+U", "program": "dft", "energy_above_hull_meV_per_atom": 0}, "notes_on_the_results": {"notes": ["By their coarse meshes of k-points, the list's energies can be several meV off.", "The crystal's relaxation began in space group P1 with 21 atoms in the primitive cell, and ended within 0.03 Å of the higher symmetry of space group P-1.", "The magnetic order is undecided, since the lowest states are too close to rank with confidence. One of them has opposed spins and no net moment, and the values are for another.", "This is the lowest state found from 18 collinear starts. The list's distances and energies, per V, are from rougher runs with fewer k-points, on the structure relaxed from parallel spins. With the two compared states relaxed and with the full k-points, the best other state lies 1.4 meV per V higher. The list leaves out further states, from +12.6 up.", "The electrons with a U may settle in several states, and this is the lowest that a search found in this cell.", "It is a half-metal, with its gap in the minority spin.", "The crystal comes out as a metal with its U, which suits insulators: a U favours moments, and an order of charges or orbitals that would open a gap can be missed."]}}